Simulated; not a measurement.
{"formula": "AgSn2TeS3", "space_group": "R-3m", "property": "infrared spectrum", "method": {"name": "r²SCAN+rVV10, from the harmonic vibrations at Γ and the Born charges, with the response to a field in r²SCAN", "program": "dft", "known_error": "In our tests of r²SCAN on 200 measured infrared and Raman lines of 41 crystals, half of the frequencies were within 1.6% and nine in ten within 7%, soft ones worst, but no intensity was compared with a measurement."}, "notes": ["By symmetry, the optical modes are 4A1g + 5Eg, seen in Raman spectra alone; 6A2u + 8Eu, seen in infrared spectra alone; and 2A1u + A2g, seen in neither.", "Only a few kinds of bond are examined in naming a mode's motion, so it may also stretch others.", "The lines are at their harmonic, transverse frequencies, and a negative one is imaginary. Stability away from Γ wasn't calculated. Intensities are areas, averaged over directions and for a mole of the formula as it's written. A relative one has the largest as 100, and is null where symmetry forbids the line. Brackets give the direction of the field that is absorbed. Only the main shares of the kinetic energy are given.", "The values leave out spin–orbit coupling.", "The remaining notes are on the crystal's structure and ground state.", "r²SCAN+rVV10 puts Cu's and Ag's filled d levels too high, so such a compound's gap is typically 0.6 to 1.1 eV too narrow, and can close."], "caution": "Some of these results are doubtful; see the notes after them.", "values": {"infrared_active_lines": 14, "strongest_line_cm-1": null}, "structure": {"cell": {"a": 7.841, "c": 20.267}, "sites": [["Ag", "6c", 0, 0, 0.4261], ["Sn", "3a", 0, 0, 0], ["Sn", "9d", 0.5, 0, 0.5], ["Te", "6c", 0, 0, 0.2597], ["S", "18h", 0.153, 0.847, 0.0982]], "relaxed_in": "r²SCAN+rVV10", "starting_structure": "a calculated one from the Alexandria database"}, "ground_state": {"method": "r²SCAN+rVV10", "program": "dft", "energy_above_hull_meV_per_atom": 60, "magnetic_order": "none"}, "notes_on_the_results": {"notes": ["In r²SCAN+rVV10 the gap is only 0.10 eV, under the 0.3 eV that we ask of an infrared spectrum. So the spectrum's numbers are only as calculated, and none but the number of lines counts as a value.", "The Born charges, as means over directions and each element's atoms, are 0.84 for Ag, 4.02 for Sn, −1.83 for Te and −2.35 for S. A line's dipole needn't follow from the mean Born charges, since their principal values run from 2.53 to 7.15 for Sn, from −2.07 to −1.35 for Te and from −2.77 to −1.74 for S.", "The lowest vibration at Γ, at 5i cm⁻¹, is too near zero to tell whether the crystal would distort."]}, "run_times": {"this_property": ["r²SCAN+rVV10 finite-difference Γ-point phonons with their ground state, 2 runs (14 atoms): 4.2 min (5×5×5 k-mesh) and 6.3 min (432 k-points) on 16 vCPUs (Intel Xeon).", "r²SCAN DFPT permittivity and Born charges with their ground state (14 atoms, 5×5×5 k-mesh, further k-points of its own for the field's response): 77 s on 16 vCPUs (Intel Xeon).", "Together these used 3.2 vCPU-hours."]}}